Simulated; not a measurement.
{"material": "Pb(111) on HfGeO₄(001) (scheelite structure)", "family": "metal films on oxides and halides", "design": {"metal": "Pb(111)", "substrate": "HfGeO4(001)"}, "interface": "Pb(111) on HfGeO₄(001) (scheelite structure)", "metal_structure": "fcc", "model": "A clean film on a clean face, at 0 K. It is strained to a common cell with at least six of its atoms to a layer, and never to a smaller one or a multiple of that, even where the two lattices match, so it usually meets the face at many different sites. The work of adhesion is the work to part them, or twice the metal's surface energy if that is less. The contact angle follows from it by the Young–Dupré equation.", "method": "r²SCAN+rVV10 with PAW, in the DFT code. The learned potential PET-MAD searched for the face's reconstruction and the film's placing, and DFT relaxed the lowest that it found, with the ceramic's lower half held and the film's outer layers rigid. There is no dipole correction. Each material's crystal, the ceramic's surface energy and the metal's were calculated once beforehand, and aren't among this design's timed runs. The crystals are from the DFT code, and a surface energy whose method isn't given above is from the DFT code.", "check_against_measurements": {"summary": "The work of adhesion was compared with published wetting, mostly read at second hand (Harding 1970, Ogino 1973, Li 1992, Gladkikh 2015, and others). Nearly all is of liquid drops, whose works were divided by 0.78, the median ratio of the liquids' measured tensions to the calculated surface energies. On 46 pairs, changes were 0.73 J/m² off, against 0.84 for predicting none, but changes of substrate alone were no better than predicting none, and Fe, Co and Ni on silica came out about 1 J/m² too low. So the least change is supported only for a change of metal. A single contact angle, fitted to all pairs, does better, at 0.60. Pairs that reacted in the laboratory were left out, though some are allowed here, such as Ti on MgO. The angle was not scored, and the height and the barrier are unchecked. Three pairs that were found later, on Y₂O₃ and BaTiO₃, were missed by 0.4 to 0.6 J/m², and leave those figures nearly as they are. Only 16 of the listed crystals were compared, so the rest are unchecked, as are films of Sb, Bi and compounds.", "properties": {"work of adhesion": {"bar": "missed, with an error in a change of 0.73 J/m² where at most 0.45 was allowed, and 73% of signs right where 80% were needed", "least_change_taken_as_resolved": "0.8 J/m²"}}, "failed": {"a work of adhesion's change between two substrates": "an error in a change of 0.68 J/m², against a bar of 0.45 and 0.60 for predicting no change"}}, "known_limit": "The work to part is the strained film's, while the metal's surface energy is the unstrained one. The contact angle, the cap on the work of adhesion and any interface energy therefore mix the two, and may be biased where the strain changes the film's area by over 5%, as it does in this cell. The size of that bias wasn't calculated.", "work_of_adhesion_J_per_m2": 0.4, "work_to_part_J_per_m2": 0.4, "work_to_part_before_sides_relax_J_per_m2": 0.4, "work_to_part_by_PET_MAD_J_per_m2": 0.33, "given_back_as_sides_relax_J_per_m2": {"film": 0.0, "ceramic": 0.0}, "contact_angle_degrees": null, "metal_surface_energy_J_per_m2": 0.47, "ceramic_surface_energy_mean_of_both_faces_J_per_m2": 1.44, "first_layer_above_highest_ceramic_atom_angstrom": 2.93, "first_layer_to_nearest_ceramic_atom": {"Pb–O": {"least_angstrom": 2.96, "mean_angstrom": 3.31, "film_atoms": 12, "film_atoms_near_the_least": 5, "near_means_within_angstrom": 0.35}, "Pb–Hf": {"least_angstrom": 3.9, "mean_angstrom": 4.36, "film_atoms": 12, "film_atoms_near_the_least": 3, "near_means_within_angstrom": 0.35}, "Pb–Ge": {"least_angstrom": 3.73, "mean_angstrom": 4.16, "film_atoms": 12, "film_atoms_near_the_least": 6, "near_means_within_angstrom": 0.35}}, "in_the_top_angstrom_of_a_cell_of_the_bare_face": "2 O, 1 Ge and 1 Hf", "area_angstrom2": 117.4, "film_principal_strains": [-0.0219, -0.0588], "angle_as_laid_between_film_shortest_in_plane_bond_and_face_shortest_repeat_degrees": 14.0, "k_mesh": [4, 2, 1], "electron_barrier_with_HSE06_edges_eV": 1.31, "ceramic_HSE06_gap_on_its_mesh_eV": 6.28, "barrier_range_over_the_middle_atoms_eV": 0.18, "barrier_definition": "The bulk's HSE06 conduction edge, lined up on the electrostatic potential at the slab's middle atoms, less the slab's r²SCAN+rVV10 Fermi level. The range is the span of those atoms' line-ups. That span is between single sites of a thin, relaxed slab, and isn't the mean's error. In 173 test designs the innermost atoms alone moved the mean by at most about 0.25 eV.", "crystals": ["HfGeO₄ is indexed in I41/a, with a = 4.846 Å, c = 10.479 Å, as DFT relaxed it. It started from the Crystallography Open Database's entry 1001684, which PET-MAD relaxed first."], "structure_relaxed_by_PET_MAD": {"cell_angstrom": [[4.846, 4.846, 0.0], [-9.691, 14.537, 0.0], [0.0, 0.0, 32.616]], "elements": ["O", "O", "O", "O", "O", "O", "O", "O", "O", "O", "Hf", "Hf", "Hf", "Hf", "Hf", "Ge", "Ge", "Ge", "Ge", "Ge", "O", "O", "O", "O", "O", "O", "O", "O", "O", "O", "O", "O", "O", "O", "O", "O", "O", "O", "O", "O", "Ge", "Ge", "Ge", "Ge", "Ge", "Hf", "Hf", "Hf", "Hf", "Hf", "O", "O", "O", "O", "O", "O", "O", "O", "O", "O", "O", "O", "O", "O", "O", "O", "O", "O", "O", "O", "Hf", "Hf", "Hf", "Hf", "Hf", "Ge", "Ge", "Ge", "Ge", "Ge", "O", "O", "O", "O", "O", "O", "O", "O", "O", "O", "O", "O", "O", "O", "O", "O", "O", "O", "O", "O", "Hf", "Hf", "Hf", "Hf", "Hf", "Ge", "Ge", "Ge", "Ge", "Ge", "O", "O", "O", "O", "O", "O", "O", "O", "O", "O", "Pb", "Pb", "Pb", "Pb", "Pb", "Pb", "Pb", "Pb", "Pb", "Pb", "Pb", "Pb", "Pb", "Pb", "Pb", "Pb", "Pb", "Pb", "Pb", "Pb", "Pb", "Pb", "Pb", "Pb", "Pb", "Pb", "Pb", "Pb", "Pb", "Pb", "Pb", "Pb", "Pb", "Pb", "Pb", "Pb", "Pb", "Pb", "Pb", "Pb", "Pb", "Pb", "Pb", "Pb", "Pb", "Pb", "Pb", "Pb"], "positions_angstrom": [[-3.8, 10.874, 5.5], [-3.8, 15.72, 5.5], [1.046, 1.183, 5.5], [1.046, 6.029, 5.5], [-3.8, 6.029, 5.5], [-1.046, 13.353, 5.5], [-5.892, 13.353, 5.5], [-5.892, 18.198, 5.5], [-1.046, 3.662, 5.5], [-1.046, 8.507, 5.5], [-2.423, 14.537, 6.467], [-7.268, 14.537, 6.467], [2.423, 4.845, 6.467], [-2.423, 4.845, 6.467], [-2.423, 9.691, 6.467], [-4.846, 12.114, 6.219], [-4.846, 16.959, 6.219], [0.0, 2.422, 6.219], [0.0, 7.268, 6.219], [-0.0, 12.114, 6.219], [-3.606, 12.995, 7.172], [-8.451, 12.995, 7.172], [1.24, 3.304, 7.172], [1.24, 8.15, 7.172], [-3.606, 8.15, 7.172], [-1.24, 11.232, 7.172], [-6.086, 11.232, 7.172], [-6.086, 16.078, 7.172], [3.606, 6.387, 7.172], [-1.24, 6.387, 7.172], [-1.326, 13.697, 8.188], [-6.171, 13.697, 8.188], [3.52, 4.006, 8.188], [-1.326, 4.006, 8.188], [-1.326, 8.852, 8.188], [-3.52, 10.53, 8.188], [-3.52, 15.376, 8.188], [-8.366, 15.376, 8.188], [1.326, 5.685, 8.188], [-3.52, 5.685, 8.188], [-4.846, 9.691, 9.004], [-4.846, 14.537, 9.004], [4.846, 4.846, 9.004], [-0.0, 4.846, 9.004], [-0.0, 9.691, 9.004], [-2.423, 12.114, 9.004], [-7.269, 12.114, 9.004], [2.423, 2.423, 9.004], [2.423, 7.268, 9.004], [-2.423, 7.268, 9.004], [-0.836, 10.991, 9.866], [-5.682, 10.991, 9.866], [-5.682, 15.837, 9.866], [-0.836, 1.3, 9.866], [-0.836, 6.145, 9.866], [-4.01, 13.237, 9.866], [-4.01, 18.083, 9.866], [0.836, 3.546, 9.866], [0.836, 8.392, 9.866], [-4.01, 8.392, 9.866], [-3.258, 11.008, 10.821], [-3.26, 15.854, 10.82], [-8.106, 15.854, 10.821], [1.587, 6.163, 10.818], [-3.259, 6.164, 10.82], [-1.586, 13.22, 10.819], [-6.433, 13.22, 10.822], [3.259, 3.527, 10.82], [-1.588, 3.529, 10.818], [-1.586, 8.375, 10.821], [-4.845, 12.112, 11.611], [-4.848, 16.96, 11.613], [-0.002, 2.425, 11.613], [0.0, 7.267, 11.614], [0.002, 12.113, 11.613], [-2.421, 9.691, 11.64], [-2.422, 14.537, 11.636], [-7.272, 14.537, 11.64], [2.42, 4.845, 11.636], [-2.423, 4.846, 11.638], [-1.107, 10.544, 12.489], [-5.952, 10.542, 12.485], [-5.951, 15.384, 12.486], [3.743, 5.69, 12.481], [-1.106, 5.695, 12.483], [-3.744, 13.69, 12.481], [-8.587, 13.686, 12.49], [1.104, 3.997, 12.484], [1.101, 8.847, 12.483], [-3.744, 8.847, 12.483], [-3.67, 11.242, 13.523], [-3.665, 16.082, 13.522], [1.184, 1.542, 13.525], [1.176, 6.392, 13.511], [-3.668, 6.396, 13.526], [-1.184, 12.996, 13.519], [-6.024, 12.989, 13.526], [-6.025, 17.833, 13.526], [-1.177, 3.3, 13.511], [-1.186, 8.151, 13.524], [-4.845, 9.689, 14.159], [-4.845, 14.536, 14.154], [-4.86, 19.391, 14.16], [-0.006, 4.85, 14.162], [0.003, 9.69, 14.165], [-2.424, 12.117, 14.44], [-7.267, 12.108, 14.442], [-7.279, 16.97, 14.45], [2.419, 7.271, 14.43], [-2.422, 7.268, 14.452], [-3.466, 13.364, 15.201], [-8.31, 13.347, 15.217], [1.373, 3.671, 15.206], [1.38, 8.512, 15.194], [-3.472, 8.515, 15.206], [-1.384, 10.885, 15.218], [-6.226, 10.871, 15.212], [-6.226, 15.725, 15.213], [3.464, 6.03, 15.19], [-1.375, 6.03, 15.206], [-3.37, 17.851, 18.01], [-2.554, 14.599, 18.004], [-11.42, 25.889, 18.11], [-8.199, 25.109, 18.231], [-7.402, 21.873, 18.209], [-6.591, 18.639, 18.193], [-0.957, 20.28, 17.973], [-0.138, 17.03, 18.071], [-8.999, 28.325, 18.127], [-5.787, 27.523, 18.252], [-4.976, 24.292, 18.251], [-4.157, 21.058, 18.252], [-2.789, 19.653, 21.088], [-1.994, 16.435, 20.945], [-10.892, 27.759, 21.049], [-7.658, 26.943, 21.087], [-6.844, 23.704, 21.101], [-6.023, 20.461, 21.08], [-5.217, 17.231, 21.046], [0.432, 18.858, 20.915], [-8.47, 30.178, 21.061], [-10.082, 24.527, 21.073], [-4.419, 26.132, 21.101], [-3.596, 22.885, 21.095], [-2.021, 21.371, 24.255], [-1.213, 18.14, 24.255], [-0.405, 14.91, 24.255], [-6.866, 28.639, 24.255], [-6.059, 25.409, 24.255], [-5.251, 22.178, 24.255], [-4.443, 18.948, 24.255], [-3.636, 15.718, 24.255], [-2.828, 12.487, 24.255], [-9.289, 26.216, 24.255], [-8.482, 22.986, 24.255], [-7.674, 19.756, 24.255], [-3.097, 17.602, 27.116], [-2.29, 14.372, 27.116], [-11.174, 25.678, 27.116], [-7.943, 24.87, 27.116], [-7.136, 21.64, 27.116], [-6.328, 18.41, 27.116], [-0.675, 20.025, 27.116], [0.133, 16.794, 27.116], [-8.751, 28.101, 27.116], [-5.52, 27.293, 27.116], [-4.713, 24.063, 27.116], [-3.905, 20.832, 27.116]]}, "structure_relaxed_by_DFT": {"cell_angstrom": [[4.846, 4.846, 0.0], [-9.691, 14.537, 0.0], [0.0, 0.0, 32.616]], "elements": ["O", "O", "O", "O", "O", "O", "O", "O", "O", "O", "Hf", "Hf", "Hf", "Hf", "Hf", "Ge", "Ge", "Ge", "Ge", "Ge", "O", "O", "O", "O", "O", "O", "O", "O", "O", "O", "O", "O", "O", "O", "O", "O", "O", "O", "O", "O", "Ge", "Ge", "Ge", "Ge", "Ge", "Hf", "Hf", "Hf", "Hf", "Hf", "O", "O", "O", "O", "O", "O", "O", "O", "O", "O", "O", "O", "O", "O", "O", "O", "O", "O", "O", "O", "Hf", "Hf", "Hf", "Hf", "Hf", "Ge", "Ge", "Ge", "Ge", "Ge", "O", "O", "O", "O", "O", "O", "O", "O", "O", "O", "O", "O", "O", "O", "O", "O", "O", "O", "O", "O", "Hf", "Hf", "Hf", "Hf", "Hf", "Ge", "Ge", "Ge", "Ge", "Ge", "O", "O", "O", "O", "O", "O", "O", "O", "O", "O", "Pb", "Pb", "Pb", "Pb", "Pb", "Pb", "Pb", "Pb", "Pb", "Pb", "Pb", "Pb", "Pb", "Pb", "Pb", "Pb", "Pb", "Pb", "Pb", "Pb", "Pb", "Pb", "Pb", "Pb", "Pb", "Pb", "Pb", "Pb", "Pb", "Pb", "Pb", "Pb", "Pb", "Pb", "Pb", "Pb", "Pb", "Pb", "Pb", "Pb", "Pb", "Pb", "Pb", "Pb", "Pb", "Pb", "Pb", "Pb"], "positions_angstrom": [[-3.8, 10.874, 5.5], [-3.8, 15.72, 5.5], [1.046, 1.183, 5.5], [1.046, 6.029, 5.5], [-3.8, 6.029, 5.5], [-1.046, 13.353, 5.5], [-5.892, 13.353, 5.5], [-5.892, 18.198, 5.5], [-1.046, 3.662, 5.5], [-1.046, 8.507, 5.5], [-2.423, 14.537, 6.467], [-7.268, 14.537, 6.467], [2.423, 4.845, 6.467], [-2.423, 4.845, 6.467], [-2.423, 9.691, 6.467], [-4.846, 12.114, 6.219], [-4.846, 16.959, 6.219], [0.0, 2.422, 6.219], [0.0, 7.268, 6.219], [0.0, 12.114, 6.219], [-3.606, 12.995, 7.172], [-8.451, 12.995, 7.172], [1.24, 3.304, 7.172], [1.24, 8.15, 7.172], [-3.606, 8.15, 7.172], [-1.24, 11.232, 7.172], [-6.086, 11.232, 7.172], [-6.086, 16.078, 7.172], [3.606, 6.387, 7.172], [-1.24, 6.387, 7.172], [-1.326, 13.697, 8.188], [-6.171, 13.697, 8.188], [3.52, 4.006, 8.188], [-1.326, 4.006, 8.188], [-1.326, 8.852, 8.188], [-3.52, 10.53, 8.188], [-3.52, 15.376, 8.188], [-8.366, 15.376, 8.188], [1.326, 5.685, 8.188], [-3.52, 5.685, 8.188], [-4.846, 9.691, 9.004], [-4.846, 14.537, 9.004], [4.846, 4.846, 9.004], [-0.0, 4.846, 9.004], [-0.0, 9.691, 9.004], [-2.423, 12.114, 9.004], [-7.269, 12.114, 9.004], [2.423, 2.423, 9.004], [2.423, 7.268, 9.004], [-2.423, 7.268, 9.004], [-0.836, 10.991, 9.866], [-5.682, 10.991, 9.866], [-5.682, 15.837, 9.866], [-0.836, 1.3, 9.866], [-0.836, 6.145, 9.866], [-4.01, 13.237, 9.866], [-4.01, 18.083, 9.866], [0.836, 3.546, 9.866], [0.836, 8.392, 9.866], [-4.01, 8.392, 9.866], [-3.258, 11.005, 10.796], [-3.26, 15.851, 10.795], [-8.105, 15.851, 10.797], [1.587, 6.16, 10.798], [-3.259, 6.159, 10.798], [-1.586, 13.223, 10.796], [-6.433, 13.223, 10.796], [3.259, 3.532, 10.797], [-1.587, 3.531, 10.798], [-1.586, 8.377, 10.797], [-4.846, 12.113, 11.644], [-4.847, 16.961, 11.646], [-0.0, 2.424, 11.648], [-0.001, 7.267, 11.649], [0.001, 12.112, 11.647], [-2.422, 9.691, 11.641], [-2.423, 14.537, 11.637], [-7.27, 14.537, 11.64], [2.422, 4.845, 11.642], [-2.423, 4.845, 11.643], [-1.102, 10.532, 12.462], [-5.947, 10.532, 12.457], [-5.944, 15.373, 12.457], [3.748, 5.682, 12.459], [-1.099, 5.684, 12.46], [-3.746, 13.697, 12.457], [-8.59, 13.695, 12.462], [1.1, 4.005, 12.46], [1.097, 8.854, 12.46], [-3.749, 8.854, 12.457], [-3.676, 11.239, 13.474], [-3.672, 16.079, 13.473], [1.174, 1.541, 13.477], [1.172, 6.389, 13.476], [-3.677, 6.393, 13.477], [-1.175, 12.994, 13.472], [-6.016, 12.989, 13.475], [-6.015, 17.834, 13.476], [-1.171, 3.3, 13.476], [-1.176, 8.149, 13.475], [-4.847, 9.692, 14.181], [-4.843, 14.534, 14.181], [-4.849, 19.384, 14.189], [-0.0, 4.845, 14.194], [0.002, 9.689, 14.192], [-2.424, 12.116, 14.411], [-7.266, 12.109, 14.412], [-7.27, 16.96, 14.419], [2.423, 7.267, 14.416], [-2.424, 7.268, 14.421], [-3.452, 13.362, 15.142], [-8.296, 13.353, 15.145], [1.395, 3.668, 15.143], [1.393, 8.514, 15.138], [-3.459, 8.518, 15.138], [-1.397, 10.874, 15.145], [-6.239, 10.865, 15.144], [-6.235, 15.71, 15.138], [3.454, 6.02, 15.138], [-1.394, 6.022, 15.141], [-3.324, 17.859, 18.081], [-2.517, 14.618, 18.02], [-11.397, 25.92, 18.115], [-8.173, 25.119, 18.078], [-7.366, 21.897, 18.142], [-6.554, 18.668, 18.043], [-0.903, 20.278, 18.056], [-0.092, 17.042, 18.053], [-8.973, 28.346, 18.1], [-5.749, 27.549, 18.078], [-4.943, 24.318, 18.092], [-4.133, 21.08, 18.066], [-2.757, 19.66, 20.938], [-1.952, 16.428, 20.904], [-10.839, 27.74, 20.954], [-7.605, 26.922, 20.901], [-6.789, 23.688, 20.94], [-5.978, 20.45, 20.889], [-5.184, 17.237, 20.917], [0.474, 18.856, 20.876], [-8.417, 30.162, 20.952], [-10.019, 24.493, 20.89], [-4.373, 26.106, 20.915], [-3.556, 22.875, 20.872], [-2.064, 21.369, 23.982], [-1.257, 18.138, 23.982], [-0.449, 14.908, 23.982], [-6.91, 28.637, 23.982], [-6.102, 25.407, 23.982], [-5.295, 22.176, 23.982], [-4.487, 18.946, 23.982], [-3.679, 15.716, 23.982], [-2.872, 12.485, 23.982], [-9.333, 26.215, 23.982], [-8.525, 22.984, 23.982], [-7.718, 19.754, 23.982], [-3.141, 17.6, 26.843], [-2.333, 14.37, 26.843], [-11.217, 25.676, 26.843], [-7.987, 24.869, 26.843], [-7.179, 21.638, 26.843], [-6.372, 18.408, 26.843], [-0.718, 20.023, 26.843], [0.089, 16.792, 26.843], [-8.794, 28.099, 26.843], [-5.564, 27.291, 26.843], [-4.756, 24.061, 26.843], [-3.949, 20.83, 26.843]]}, "notes_on_the_results": {"why_null": "Values of contact_angle_degrees that aren't known to be sound are left out."}, "run_times": ["search of a film's placings with PET-MAD (168 atoms): 101 s on 16 vCPUs (AMD EPYC).", "r²SCAN+rVV10 relaxation of a slab, 5 runs (48 to 168 atoms): 53 to 906 s each on 16 vCPUs (AMD EPYC, Intel Xeon).", "r²SCAN+rVV10 relaxation of a joined cell (168 atoms): 768 s on 32 vCPUs (Intel Xeon).", "r²SCAN+rVV10 relaxation of a bare slab, 2 runs (120 atoms): 131 to 374 s each on 16 vCPUs (AMD EPYC, Intel Xeon).", "r²SCAN+rVV10 relaxation of a bare film in the DFT code, 2 runs (48 atoms): 120 to 391 s each on 16 vCPUs (AMD EPYC, Intel Xeon).", "r²SCAN+rVV10 single point of a crystal (12 atoms): 9 s on 16 vCPUs (Intel Xeon).", "HSE06 single point of a crystal (12 atoms): 30 s on 16 vCPUs (AMD EPYC).", "r²SCAN+rVV10 single point of a joined cell (168 atoms): 305 s on 32 vCPUs (Intel Xeon)."]}